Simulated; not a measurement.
{"formula": "SrY2Se4", "space_group": "Cmcm", "property": "lattice thermal conductivity", "of": {"temperature_K": 300}, "method": {"name": "the phonons' Boltzmann equation with three-phonon, four-phonon and isotope scattering, and wave-like tunnelling between branches, on forces from r²SCAN+rVV10", "program": "The DFT code, phono3py 4.13 and FourPhonon 1.3, with our own scripts for the force constants", "known_error": "In our test of r²SCAN near 300 K on 44 crystals that are bonded in three dimensions, it lay typically 13% above single crystals' measured values and 50% above polycrystals', and one in ten was off by a factor of 2."}, "notes": ["The crystal is taken as perfectly ordered, and any mixing of its elements on one kind of site, as in a solid solution, would usually lower the conductivity, and greatly if their masses differ widely.", "The conductivity is a mean over directions, for the perfect lattice as it is at 0 K, whether or not that survives to this temperature.", "The force constants were fitted to the forces in 100 randomly displaced supercells, with Born charges found by perturbation theory with r²SCAN.", "The strongest bonds set the cubic forces' share, which says little of a loosely held atom.", "The carriers' medians are weighted by the heat that each mode carries, and that of the free path needn't be the product of the other two. These medians follow whichever modes still carry the heat, so more scattering can raise them.", "Branches are counted from the lowest at each wavevector.", "The phonons' mesh has 650 wavevectors, and a listed mode's share of the heat is that of all its equivalent wavevectors together. The modes nearest Γ also stand for the longer waves that the mesh misses, so their shares, and those of the lowest frequencies, depend on the mesh. The four-phonon rates are sampled at random, so the lifetime and share of a mode that is scattered mostly that way can be far off.", "Tunnelling between branches is in the conductivity, and is left out of the shares of the heat and of the medians.", "An element's sites are numbered in the order in which the structure lists them.", "Wavevectors q are in the reciprocal axes of the conventional cell.", "The remaining notes are on the crystal's structure and ground state.", "The gap in r²SCAN+rVV10 is typically 20 to 30% too narrow, by our tests."], "caution": "Some of these results are doubtful; see the notes after them.", "structure": {"cell": {"a": 4.111, "b": 13.48, "c": 13.97}, "sites": [["Sr", "4c", 0, 0.1124, 0.25], ["Y", "8f", 0, 0.3655, 0.0687], ["Se", "4a", 0, 0, 0], ["Se", "4c", 0, 0.4478, 0.25], ["Se", "8f", 0, 0.2712, 0.616]], "relaxed_in": "r²SCAN+rVV10", "starting_structure": "a calculated one from the Alexandria database"}, "values": {"conductivity_W_per_m_K": 2.0, "conductivity_by_axis_W_per_m_K": {"a": 2.5, "b": 1.9, "c": 1.6}, "isotopically_pure_conductivity_W_per_m_K": 2.0, "conductivity_in_100_nm_grains_W_per_m_K": 1.6, "conductivity_by_axis_within_one_100_nm_grain_W_per_m_K": {"a": 2.1, "b": 1.4, "c": 1.3}, "frequency_below_which_heat_is_carried_in_100_nm_grains_cm-1": {"50%": 66, "90%": 176}, "percent_of_heat_by_the_lowest_three_branches_in_100_nm_grains": 26, "lattice_thermal_diffusivity_mm2_per_s": 1.4, "isochoric_heat_capacity_MJ_per_m3_K": 1.44, "heat_carriers": {"median_free_path_nm": 9.3, "median_speed_km_per_s": 1.8, "median_lifetime_ps": 5.2, "percent_of_heat_capacity_that_carries_half_the_heat": 2.8}, "frequency_below_which_heat_is_carried_cm-1": {"50%": 55, "90%": 163}, "percent_of_heat_by_frequency_cm-1": {"0 to 20": 10, "20 to 40": 25, "40 to 60": 18, "60 to 80": 14, "80 to 100": 10, "100 to 120": 6, "120 to 140": 4, "140 to 160": 2, "160 to 180": 3, "180 to 200": 3, "over 200": 4}, "percent_of_heat_by_branch": {"1": 11, "2": 10, "3": 10, "4": 18, "5": 4, "6": 4, "7 to 42": 43}, "modes_that_carry_the_most_heat": [{"branch": 4, "at": "q = (0, 1/5, 0)", "equivalent_wavevectors": 2, "frequency_cm-1": 21, "speed_km_per_s": 4.2, "lifetime_ps": 68, "percent_of_heat": 3.8}, {"branch": 4, "at": "q = (1/13, 0, 0)", "equivalent_wavevectors": 2, "frequency_cm-1": 30, "speed_km_per_s": 4.7, "lifetime_ps": 28, "percent_of_heat": 2.6}, {"branch": 1, "at": "q = (0, 1/5, 1/5)", "equivalent_wavevectors": 4, "frequency_cm-1": 14, "speed_km_per_s": 1.9, "lifetime_ps": 100, "percent_of_heat": 2.1}, {"branch": 4, "at": "q = (1/13, 1/5, 0)", "equivalent_wavevectors": 4, "frequency_cm-1": 38, "speed_km_per_s": 4.6, "lifetime_ps": 14, "percent_of_heat": 1.8}, {"branch": 4, "at": "q = (1/13, 0, 1/5)", "equivalent_wavevectors": 4, "frequency_cm-1": 35, "speed_km_per_s": 4.4, "lifetime_ps": 13, "percent_of_heat": 1.6}, {"branch": 1, "at": "q = (0, 0, 1/5)", "equivalent_wavevectors": 2, "frequency_cm-1": 10, "speed_km_per_s": 2.0, "lifetime_ps": 130, "percent_of_heat": 1.5}, {"branch": 3, "at": "q = (0, 0, 1/5)", "equivalent_wavevectors": 2, "frequency_cm-1": 20, "speed_km_per_s": 4.1, "lifetime_ps": 26, "percent_of_heat": 1.3}, {"branch": 1, "at": "q = (0, 1/5, 0)", "equivalent_wavevectors": 2, "frequency_cm-1": 11, "speed_km_per_s": 2.1, "lifetime_ps": 93, "percent_of_heat": 1.3}], "heat_capacity_weighted_anharmonic_linewidth_percent_of_frequency": 2.2, "cubic_forces_at_classical_thermal_displacements_percent_of_harmonic": 19, "four_phonon_percent_of_heat_carrying_phonons_scattering": 20, "tunnelling_percent_of_conductivity": 11}, "ground_state": {"method": "r²SCAN+rVV10", "program": "dft", "energy_above_hull_meV_per_atom": 13, "magnetic_order": "none"}, "notes_on_the_results": {"notes": ["The conductivity would be 35% higher without four-phonon scattering, and 2% lower in the relaxation-time approximation.", "Our own correction for the longest sound waves, which phono3py's mesh samples poorly, gives 9% of the conductivity.", "The grains' walls are taken to scatter every phonon. The conductivity in grains includes 0.22 W/(m K) of tunnelling, which was calculated again with the walls' scattering added to the modes' widths. The values by axis within one grain include tunnelling.", "Tunnelling isn't calculated again for the mean values without four-phonon scattering and with one isotope of each element, but is held at 0.22 W/(m K).", "By the fitted force constants, the lowest optical mode at Γ is 10 cm⁻¹, with 60% of its kinetic energy on Se (38% on Se1 and 20% on Se3), 20% on Y and 20% on Sr; and the lowest mode of the waves that double the cell, at q = (0, 0, 1/2), is 21 cm⁻¹, moving the atoms mostly along b, with 57% of its kinetic energy on Se (27% on Se3 and 22% on Se1), 31% on Y and 12% on Sr. Under 40 cm⁻¹ the fit can be off by tens of cm⁻¹, and can hide a weak instability. A mode can be low because its atoms are heavy, so these shares needn't show which atom is held most loosely.", "In its harmonic spectrum, by frozen waves, a mode at Γ or on the zone's boundary is too soft, beside the calculation's noise, to be sure of its frequency or that it's real.", "The remaining notes are on the crystal's structure and ground state.", "The crystal lies 13 meV per atom above another structure of this formula, one from the Materials Project in space group Pnma."]}, "run_times": {"this_property": ["Drawing of randomly displaced supercells: 2 s on 4 vCPUs (Intel Xeon).", "r²SCAN+rVV10 single point, 104 runs: from 9 s (70 atoms, 2 k-points) to 1.8 min (70 atoms, 2×2×2 k-mesh) on 16 vCPUs, summing to 39 min.", "r²SCAN DFPT permittivity and Born charges with their ground state (14 atoms, 48 k-points, further k-points of its own for the field's response): 58 s on 16 vCPUs (AMD EPYC).", "phono3py and FourPhonon, phonon Boltzmann transport with three-phonon scattering and randomly sampled four-phonon processes, after a fit of force constants to given forces (14 atoms, 650 three-phonon q-points): 4.6 min on 16 vCPUs (AMD EPYC).", "Together these used 12 vCPU-hours."]}}